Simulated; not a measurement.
{"formula": "La6Ag3Zn", "space_group": "P2_1/m", "property": "plasma frequency and Fermi velocity", "method": {"name": "r²SCAN", "program": "The DFT code and BoltzTraP2 26.3.1", "known_error": "In our tests on 28 metals, its plasma frequencies missed the measured ones by 13% in the median and were mostly too high, most of all in the magnets Fe and FeSn, at 1.7 and 2.6 times the measured."}, "notes": ["BoltzTraP2 interpolated the bands from 1938 irreducible k-points. The sums over the Fermi surface are at 300 K, without spin–orbit coupling. The plasma frequency is Drude's, unscreened. All electrons are taken to have one mean free path λ, which isn't calculated. Correlations that make electrons heavier are left out."], "values": {"plasma_frequency_eV": 1.55, "rms_fermi_velocity_1e5_m_per_s": 1.63, "resistivity_times_mean_free_path_1e-16_ohm_m2": 36.5, "lowest_plasma_frequency_eV": 1.36, "highest_plasma_frequency_eV": 1.8, "resistivity_times_mean_free_path_along_best_axis_1e-16_ohm_m2": 28.0, "resistivity_times_mean_free_path_along_worst_axis_1e-16_ohm_m2": 46.5}, "structure": {"cell": {"a": 9.41, "b": 5.178, "c": 12.486, "beta": 103.11}, "sites": [["La", "2e", 0.0301, 0.25, 0.1042], ["La", "2e", 0.1556, 0.25, 0.7167], ["La", "2e", 0.3865, 0.25, 0.367], ["La", "2e", 0.6179, 0.25, 0.1528], ["La", "2e", 0.6268, 0.25, 0.8877], ["La", "2e", 0.7935, 0.25, 0.4893], ["Ag", "2e", 0.0454, 0.25, 0.3583], ["Ag", "2e", 0.2775, 0.25, 0.9696], ["Ag", "2e", 0.8372, 0.25, 0.7398], ["Zn", "2e", 0.4385, 0.25, 0.6398]], "relaxed_in": "r²SCAN", "starting_structure": "a calculated one from the Alexandria database"}, "ground_state": {"method": "r²SCAN", "program": "dft", "energy_above_hull_meV_per_atom": 32, "magnetic_order": "none"}, "notes_on_the_results": {"notes": ["The plasma frequency is 1.80 eV along b, 1.47 at 19° from the normal to the ab plane and 1.36 at 19° from a, with a root mean square of 1.55. On their own k-mesh, these sums have 1.03 states per eV and atom at the Fermi level.", "The resistivity times λ is 28.0 × 10⁻¹⁶ Ω m² along b, 40.1 at 20° from [101] and 46.5 at 4° from [10−1], with a harmonic mean of 36.5."]}, "run_times": {"this_property": ["r²SCAN single point with band energies, 11 runs (20 atoms, 80 k-points): from 55 s (bands at 39 k-points) to 5.3 min (bands at 646 k-points) on 16 vCPUs (Intel Xeon), summing to 29 min.", "BoltzTraP2, band interpolation and Boltzmann transport, 5 runs (20 atoms): from 2 s (16 bands, 105 irreducible k-points) to 17 s (16 bands, 1,938 irreducible k-points) on 4 vCPUs (AMD EPYC), summing to 31 s.", "Together these used 7.7 vCPU-hours."]}}